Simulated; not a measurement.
{"formula": "LiCoSe2", "space_group": "P-3m1", "property": "orbital make-up of the electronic states", "method": {"name": "r²SCAN, with Löwdin's projections of the states", "program": "our DFT code", "known_error": "In our tests on 61 crystals, our DFT code and VASP agreed within 0.05 eV on a centre and 1 point on a share nine times in ten, but another choice of orbitals often changes a share by 10 to 60% of itself, and typically moves a centre by 0.1 eV, or by 0.3 for an early metal's d and 0.7 for a metal's p."}, "notes": ["Our DFT code projects the states on free atoms' orbitals, made orthogonal by Löwdin's method, and our own script averages over energy, so counts and shares are approximate.", "A shell's centre is the mean energy of the middle 80% of its filled states, over all its element's atoms, and its marks are the means around their 10% and 90% points. Its count includes its share of the bonds, so a formally empty shell has one too.", "Energies are from the valence-band top, and states are counted down to −12 eV, or −17 for Se 4p. A shell may have gaps between its marks, so its centre is a mean and needn't be a level. Weight in a distant band can pull a mark far out, and the centre too.", "The shares of the highest filled and the lowest empty state are means over any states that are degenerate with them. Those within 0.3 eV can differ, since a flatter band nearby can outweigh that state.", "The rest of the states lies in shells that aren't named, such as most elements' outer s, or in no orbital, as between the atoms. Most metals' empty p shells aren't projected on, so their neighbours' counts and shares take in part of that weight.", "These states are calculated without spin–orbit coupling, which would split Se 4p."], "values": {"filled_shells": {"Co 3d": {"electrons_per_atom": 7.7, "centre_eV": -1.76, "lower_mark_eV": -3.8, "upper_mark_eV": -0.8}, "Se 4p": {"electrons_per_atom": 4.7, "centre_eV": -3.43, "lower_mark_eV": -5.5, "upper_mark_eV": -0.9}}, "shares_within_0.3_eV_of_the_valence_band_top_percent": {"Se 4p": 75, "Co 3d": 23, "the rest": 2}, "shares_within_0.3_eV_of_the_conduction_band_bottom_percent": {"Co 3d": 61, "Se 4p": 28, "the rest": 11}, "shares_of_the_highest_filled_state_percent": {"Se 4p": 92, "Co 3d": 7, "the rest": 2}, "shares_of_the_lowest_empty_state_percent": {"Co 3d": 65, "Se 4p": 25, "the rest": 10}}, "structure": {"cell": {"a": 3.578, "c": 5.986}, "sites": [["Li", "1a", 0, 0, 0], ["Co", "1b", 0, 0, 0.5], ["Se", "2d", "1/3", "2/3", 0.2932]], "relaxed_in": "r²SCAN", "starting_structure": "a calculated one, made by putting other elements into a structure from the Materials Project or the Crystallography Open Database and relaxing it with the learned potential PET-OMat"}, "ground_state": {"method": "r²SCAN", "program": "our DFT code", "energy_above_hull_meV_per_atom": 17, "magnetic_order": "none"}, "notes_on_the_results": {"notes": ["The remaining notes are on the crystal's structure and ground state.", "At its size, the gap in r²SCAN is typically 20 to 40% too narrow, by our tests, and can be under half the real one."]}, "run_times": {"this_property": ["Our DFT code, r²SCAN single point with density of states (4 atoms, 500 k-points, 3,240-point k-mesh for the density of states): 25 s on 4 vCPUs (Intel Xeon)."]}}